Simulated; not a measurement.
{"formula": "RbAlO2", "space_group": "Fd-3m", "property": "orbital make-up of the electronic states", "method": {"name": "r²SCAN, with Löwdin's projections of the states", "program": "our DFT code", "known_error": "In our tests on 61 crystals, our DFT code and VASP agreed within 0.05 eV on a centre and 1 point on a share nine times in ten, but another choice of orbitals often changes a share by 10 to 60% of itself, and typically moves a centre by 0.1 eV, or by 0.3 for an early metal's d and 0.7 for a metal's p."}, "notes": ["Our DFT code projects the states on free atoms' orbitals, made orthogonal by Löwdin's method, and our own script averages over energy, so counts and shares are approximate.", "A shell's centre is the mean energy of the middle 80% of its filled states, over all its element's atoms, and its marks are the means around their 10% and 90% points. Its count includes its share of the bonds, so a formally empty shell has one too.", "What a shell has below the lowest energy that is counted, as in the 2s bands of N, O and F, is left out, so its count can be short.", "Energies are from the valence-band top, and states are counted down to −12 eV, or −17 for Rb 4p. A shell may have gaps between its marks, so its centre is a mean and needn't be a level. Weight in a distant band can pull a mark far out, and the centre too.", "The shares of the highest filled and the lowest empty state are means over any states that are degenerate with them. Those within 0.3 eV can differ, since a flatter band nearby can outweigh that state.", "These states are calculated without spin–orbit coupling, which would split Rb 4p.", "The remaining notes are on the crystal's structure and ground state.", "A real form can lie above another if it is made at high pressure or temperature. DFT can also misrank two forms, as r²SCAN puts rutile above anatase, and hcp Co above bcc.", "The gap in r²SCAN is typically 20 to 30% too narrow, by our tests."], "caution": "Some of these results are doubtful; see the notes after them.", "structure": {"origin_choice": 2, "cell": {"a": 8.024}, "sites": [["Rb", "8a", 0.125, 0.125, 0.125], ["Al", "8b", 0.375, 0.375, 0.375], ["O", "16d", 0.5, 0.5, 0.5]], "relaxed_in": "r²SCAN", "starting_structure": "a calculated one from the Materials Project"}, "values": {"filled_shells": {"Rb 4p": {"electrons_per_atom": 5.9, "centre_eV": -10.42, "lower_mark_eV": -10.8, "upper_mark_eV": -10.0}, "Al 3p": {"electrons_per_atom": 0.8, "centre_eV": -2.98, "lower_mark_eV": -6.2, "upper_mark_eV": -1.3}, "O 2p": {"electrons_per_atom": 5.3, "centre_eV": -1.96, "lower_mark_eV": -4.4, "upper_mark_eV": -0.4}}, "shares_within_0.3_eV_of_the_valence_band_top_percent": {"O 2p": 98, "the rest": 1}, "shares_within_0.3_eV_of_the_conduction_band_bottom_percent": {"O 2p": 2, "the rest": 98}, "shares_of_the_highest_filled_state_percent": {"O 2p": 99, "the rest": 1}, "shares_of_the_lowest_empty_state_percent": {"the rest": 100}}, "ground_state": {"method": "r²SCAN", "program": "our DFT code", "energy_above_hull_meV_per_atom": 22, "magnetic_order": "none"}, "notes_on_the_results": {"notes": ["The highest energy at which Rb 4p holds most of the states is −9.94 eV, and the next band begins 3.65 eV above that.", "The rest of the states lies in shells that aren't named, such as most elements' outer s, or in no orbital, as between the atoms. At the conduction-band bottom it is so large that the named shells are a poor description. Most metals' empty p shells aren't projected on, so their neighbours' counts and shares take in part of that weight.", "The remaining notes are on the crystal's structure and ground state.", "The crystal lies 22 meV per atom above another structure of this formula, one from OQMD in space group Pbca."]}, "run_times": {"this_property": ["Our DFT code, r²SCAN single point with density of states (8 atoms, 6×6×6 k-mesh, 12×12×12 k-mesh for the density of states): 9 s on 4 vCPUs (AMD EPYC)."]}}